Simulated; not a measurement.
{"step": "MoO(NH3)* → Mo(NH3)* + O*", "face": "β-Mo₂N(001)", "about": "Part of a network of reactions for the thermal atomic layer deposition of Mo2N on itself. The slab was cut from the crystal at rev-vdW-DF2's lattice (a = 4.244, c = 7.987 Å), and is 10.3 Å thick, with its lowest 67% of atoms held and Mo and N outermost. In rev-vdW-DF2 it had the lowest surface energy of 12 endings with the film's own formula, of 8 low-index faces that aren't polar, each in its smallest cell. In rev-vdW-DF2's tests of this slab with Cl, CO and an adatom, a finer k-mesh than the energies' moved an energy of adsorption by up to 0.03 eV (1.3%), a wider cell (where the site was the same) by 0.01 eV (0.4%), and more held layers by 0.01 eV (0.6%), where the percentages are of those energies' mean size. In rev-vdW-DF2 3.5% of the bulk crystal's phonon modes are imaginary, down to 125i cm⁻¹, so it may distort, though this slab didn't. By that functional's static energies this ending would take up more N wherever the film is stable, so a lone fragment here binds to a face that would probably be partly covered. Vibrations are taken on a rigid slab, so by the reduced mass the stretch of a bond to one of its N, other than H's, can be a quarter or more too low. The film is taken to be this form of the crystal, though it may grow in another, or be amorphous.", "method": "Plane-wave PAW DFT in our DFT code. rev-vdW-DF2 made the structures and vibrations, from starts that learned potentials proposed, and r²SCAN+rVV10, optB88-vdW and RPBE are single points on those structures. optB88-vdW is close kin to rev-vdW-DF2, so their agreement shows little, and RPBE has no dispersion, so it binds large fragments too weakly. A star marks what is adsorbed. Each fragment is alone in its cell on a clean face, where a film that grows is crowded and rough. Energies are electronic, with no zero-point energy unless they say so. The slab is Mo72N36, with its lowest 72 atoms held, in a cell of 1.08 nm² by 27.5 Å, with a dipole correction. Its k-mesh is 2×2 shifted for structures and 3×3 shifted for energies, which are extrapolated from a Gaussian smearing of 0.2 eV. Each energy had a search for lower electronic states. rev-vdW-DF2's also tested for a magnet, and the other methods have spin only where it found one. Wavenumbers are with the slab held still, so by the reduced mass the stretch of a bond to one of its atoms is too low, by up to about half where that atom is much the lighter. Reactants and products are each at their lowest found, and apart, from runs that aren't among those timed here. Atoms count as bonded within 1.22 times the sum of their covalent radii plus 0.1 Å, and hollows of different stacking aren't told apart.", "search": "The learned potential PET-MAD began 18 scans and 40 guesses with the bonds half made, and refined the lowest, which it also tried at 24 other places. Another learned potential climbed from 32 copies of the lowest tops. DFT tried 3 of the lowest paths, and a lower one may exist. Moves between sites and conformers are taken to be faster than the step. One calculator jumped between all these structures, which is the likely cause of any warning on its trajectory's energy.", "known_errors": ["Against 15 barriers of small molecules on Ru, Rh, Ir and NiAl, derived from measurements (three are those of functionals that match molecular beams, one of them RPBE), the mean absolute error was 0.41 eV (46% of the mean size) in rev-vdW-DF2, 0.50 (55%) in r²SCAN+rVV10, 0.35 (39%) in optB88-vdW and 0.16 (18%) in RPBE. On average rev-vdW-DF2 put the 7 from the gas 0.56 eV (77%) too low, the 5 splittings on the surface 0.29 eV (31%) too low and the 3 recombinations 0.28 eV (22%) too high. In rev-vdW-DF2, 29 differences between them of over 0.2 eV (0.87 on average) were 58% off, and 86% had the right sign. So rev-vdW-DF2 missed our pass mark (0.2 eV and 25%, with differences under 50% off and 85% right in sign). RPBE met it. Trends between faces are barely tested. No measured case had a halogen, a precursor or a large ligand, or was on Mo or a silicide.", "In all 26 whole reactions that were checked against tabulated enthalpies (of metal halides, carbonyls and RuO₄), all four methods put the way from the gaseous precursor to the film too far uphill, by a mean 1.6 to 1.9 eV a molecule (47% to 57% of the mean size). Their spread doesn't show this error, and how it's shared among the steps is unknown.", "A random 162 steps were searched again on PET-MAD alone, about three times as hard and from another seed. In rev-vdW-DF2 its top was over 0.1 eV lower (about 14% of a typical barrier) in 24, and that much higher in 11. Only 10 of the lower ones were converged saddles that lead to the products, and those were at most 0.5 eV lower.", "As a test of the program alone, VASP made r²SCAN+rVV10 single points on the same structures for 1099 steps of smaller fragments without spin. Its barriers differed from our DFT code's by a mean 0.004 eV (0.6% of their mean size), and by at most 0.03."], "outcome": "The top is a saddle that was converged on DFT's forces, with a negative curvature along its mode. DFT relaxations from its two sides gave the structures before and after it. Those could stop at 0.05 eV/Å, so either may be a shelf and no true minimum.", "top_above_the_reactants_eV": {"rev-vdW-DF2": 1.19, "r²SCAN+rVV10": 1.23, "optB88-vdW": 1.2, "RPBE": 1.08, "range": "0.15 eV, 13% of their mean size (0.04 eV without RPBE)"}, "reaction_energy_eV": {"rev-vdW-DF2": 0.82, "r²SCAN+rVV10": 0.91, "optB88-vdW": 0.86, "RPBE": 0.93, "range": "0.11 eV, 13% of their mean size (0.09 eV without RPBE)", "signs": "agree"}, "rates": {"about": "By transition-state theory, at kT/h over the highest in free energy of the top and the two sides, with no tunnelling, diffusion or count of equivalent paths. Where two fragments meet, a constant is per site, and is to be multiplied by both coverages. The adsorbate's atoms vibrate harmonically on a rigid slab, with imaginary modes and those under 50 cm⁻¹ raised to that, which understates the entropy of what is loosely bound.", "°C": [200, 300, 400], "forward": {"rev-vdW-DF2_zero_point_change_to_the_top_eV": -0.03, "rev-vdW-DF2_prefactor_over_the_top_at_300_°C_per_s": "1.6e+13", "log10_rate_constant_per_s": {"rev-vdW-DF2": [0.7, 3.0, 4.5], "r²SCAN+rVV10": [0.4, 2.6, 4.2], "optB88-vdW": [0.7, 2.9, 4.5], "RPBE": [1.9, 3.9, 5.4], "range": [1.5, 1.3, 1.2], "range_without_RPBE": [0.3, 0.4, 0.3]}}, "backward": {"rev-vdW-DF2_zero_point_change_to_the_top_eV": 0.01, "rev-vdW-DF2_prefactor_over_the_top_at_300_°C_per_s": "1.3e+12", "log10_rate_constant_per_s": {"rev-vdW-DF2": [8.1, 8.8, 9.3], "r²SCAN+rVV10": [8.7, 9.3, 9.7], "optB88-vdW": [8.4, 9.1, 9.5], "RPBE": [10.5, 10.8, 11.0], "range": [2.4, 2.0, 1.7], "range_without_RPBE": [0.6, 0.5, 0.4]}}}, "in_rev-vdW-DF2": {"apart": {"MoO(NH3)*": "Mo to 4 Mo; O to 1 Mo", "Mo(NH3)*": "Mo to 5 Mo", "O*": "O to 3 Mo"}, "along_the_path": {"before": {"eV_against_the_top_on_the_structures_mesh": -0.98, "parting_Mo1–O6_Å": 1.88, "bonded": "Mo to 5 Mo; O to 1 Mo"}, "top": {"eV_against_the_top_on_the_structures_mesh": 0.0, "parting_Mo1–O6_Å": 2.99, "bonded": "Mo to 5 Mo; O to 1 Mo"}, "after": {"eV_against_the_top_on_the_structures_mesh": -0.5, "parting_Mo1–O6_Å": 3.41, "bonded": "Mo to 4 Mo; O to 2 Mo"}}, "at_the_top": {"bonds_to_the_slab_Å": {"Mo1–Mo(s)": [2.44, 2.54, 2.54, 2.66, 3.3], "O6–Mo(s)": [1.75]}, "own_bonds_Å": {"Mo1–N2": 2.24, "N2–H3": 1.03, "N2–H4": 1.02, "N2–H5": 1.02}, "bader_charge_e": -0.56, "bader_charges_e": {"Mo1": 0.24, "N2": -1.09, "H3": 0.42, "H4": 0.38, "H5": 0.38, "O6": -0.9}, "work_function_eV": {"clean": 4.15, "with_it": 3.16}, "d_band_centre_of_the_bonded_atoms_when_clean_eV": -0.33, "largest_move_of_a_slab_atom_Å": 0.43, "wavenumbers_cm-1": "55i 52 91 135 137 147 160 182 374 528 591 741 1163 1579 1598 3266 3400 3449", "structure_Å": "Mo1 0.00 0.00 1.21; N2 -0.26 -0.26 3.42; H3 -0.99 -0.98 3.42; H4 -0.61 0.56 3.94; H5 0.55 -0.63 3.93; O6 -2.09 -2.07 1.74; Mo(s) -0.07 -0.07 -2.09; Mo(s) 1.39 1.37 -0.25; Mo(s) -1.71 -1.69 0.07; Mo(s) 1.30 -1.64 -0.23; Mo(s) -1.62 1.32 -0.23"}}, "run_times": ["a search for a fragment's poses with the learned potential PET-MAD (114 atoms): 671 s on 16 vCPUs (AMD EPYC).", "a search for a step's saddles with the learned potential PET-MAD (114 atoms): 1,605 s on 16 vCPUs (AMD EPYC).", "rev-vdW-DF2 search for a saddle and its ends in our DFT code, with the learned potential PET-MAD choosing the steps, 2 runs (114 atoms): 646 to 1,093 s each on 16 vCPUs (AMD EPYC).", "rev-vdW-DF2 relaxation of a slab in our DFT code (108 atoms): 56 s on 16 vCPUs (AMD EPYC).", "rev-vdW-DF2 single point on a slab in our DFT code, with a search for lower electronic states, 3 runs (108 to 114 atoms): 31 to 1,487 s each on 16 vCPUs (AMD EPYC, Intel Xeon).", "r²SCAN+rVV10 single point on a slab in our DFT code, with a search for lower electronic states, 2 runs (108 to 114 atoms): 227 to 859 s each on 16 vCPUs (AMD EPYC, Intel Xeon).", "optB88-vdW single point on a slab in our DFT code, with a search for lower electronic states, 2 runs (108 to 114 atoms): 95 to 112 s each on 16 vCPUs (AMD EPYC, Intel Xeon).", "RPBE single point on a slab in our DFT code, with a search for lower electronic states, 2 runs (108 to 114 atoms): 82 to 122 s each on 16 vCPUs (AMD EPYC, Intel Xeon).", "searches for saddles and their ends with a learned potential, and not DFT (114 atoms): 21 s on one shared H100.", "rev-vdW-DF2 force constants of an adsorbate by finite differences in our DFT code (114 atoms): 1,060 s on 16 vCPUs (AMD EPYC)."]}